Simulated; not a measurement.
{"formula": "Ba3InSe4Br", "space_group": "I4/mcm", "property": "large polarons", "method": {"name": "r²SCAN+rVV10, by Fröhlich's model and Feynman's solution of it, from the band masses, the Born charges and the vibrations at Γ, with the response to a field in r²SCAN", "program": "dft", "known_error": "In our tests on six simple semiconductors and halides, the electrons' coupling lay within 20% of the value that follows from measurements in five (listed by Devreese, arXiv:cond-mat/0004497) and was half of it in CuCl (whose measured phonon we took from memory), and holes, edges of d or f bands and compounds of Pb, Bi or Po weren't tested."}, "notes": ["Spin–orbit coupling is left out. Where an edge is made of the levels of In or Se or Br, other than s levels, it can change that carrier's mass severalfold, and the other values change with the mass.", "Masses are in electron masses, at the polar phonons' energy from each band edge, and α is the Fröhlich coupling. The model leaves out short-range forces, which can trap a carrier whatever its α.", "Here k is in the reciprocal vectors of the cell that is given.", "The remaining notes are on the crystal's structure and ground state.", "The gap in r²SCAN+rVV10 is typically 20 to 30% too narrow, by our tests."], "structure": {"cell": {"a": 8.663, "c": 14.992}, "sites": [["Ba", "4a", 0, 0, 0.25], ["Ba", "8h", 0.1506, 0.6506, 0], ["In", "4b", 0, 0.5, 0.25], ["Se", "16l", 0.1614, 0.6614, 0.3578], ["Br", "4c", 0, 0, 0]], "relaxed_in": "r²SCAN+rVV10", "starting_structure": "a calculated one from the Open Quantum Materials Database"}, "values": {"electron_frohlich_coupling": 2.52, "electron_polaron_binding_meV": 44, "electron_polaron_mass_m_e": 0.74, "hole_frohlich_coupling": 2.98, "hole_polaron_binding_meV": 53, "hole_polaron_mass_m_e": 1.3, "mean_longitudinal_polar_phonon_meV": 17}, "ground_state": {"method": "r²SCAN+rVV10", "program": "dft", "energy_above_hull_meV_per_atom": 0, "magnetic_order": "none"}, "notes_on_the_results": {"notes": ["ε∞ is 5.31 and ε₀ is 16.9, and 1/ε∞ − 1/ε₀, as a mean over directions, is 0.129. The longitudinal polar modes that screen most lie between 8 and 31 meV. One mean stands for them only roughly.", "Electrons, at the zone-boundary point k = (0, 0, 1): the conductivity mass is 0.45, and α uses ⟨√m⟩² = 0.45. Summed over the polar modes, α is 2.52, and with a mean phonon of 17 meV the length √(ħ/2mω) is 22.4 Å. The polaron is bound by 44.1 meV, and its mass is 0.74.", "Holes, at Γ: the conductivity mass is 0.51, and α uses ⟨√m⟩² = 0.64. Summed over the polar modes, α is 2.98, and with a mean phonon of 17 meV the length √(ħ/2mω) is 18.7 Å. The polaron is bound by 52.9 meV, and its mass is 1.3. With the band's anisotropy, the coupling is taken to add to the polaron's mass as α = 3.91 would in a round band. By direction and band, the masses run from about 0.22 to 1.4 or more, so one mass stands for them only roughly. Another valley at the zone-boundary point k = (0, 0, 1), 0.13 eV further from the gap, is left out."]}, "run_times": {"this_property": ["r²SCAN+rVV10 finite-difference Γ-point phonons with their ground state (18 atoms, 32 k-points): 71 s on 16 vCPUs (AMD EPYC).", "r²SCAN DFPT permittivity and Born charges with their ground state (18 atoms, 32 k-points, further k-points of its own for the field's response): 26 s on 16 vCPUs (AMD EPYC).", "r²SCAN+rVV10 single point with band energies, 3 runs (18 atoms, 16 k-points): from 10 s (bands at 13 k-points) to 17 s (bands at 49 k-points) on 16 vCPUs (AMD EPYC), summing to 44 s.", "r²SCAN+rVV10 single point with band energies, 2 runs (18 atoms, 16 k-points): 11 s (bands at 5 k-points) and 22 s (bands at 12 k-points) on 4 vCPUs (AMD EPYC).", "Together these used 40 vCPU-minutes."]}}